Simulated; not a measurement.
{"material": "amorphous Si₆₆Ca₃₄ oxynitride with 33% N", "family": "silicate glasses and oxynitrides", "design": {"base": "Si", "second": "Ca", "second_percent": 34, "third": null, "third_percent": 0, "fourth": null, "fourth_percent": 0, "nitrogen": 33}, "nominal_atomic_percent": {"Ca": 14.02, "N": 19.39, "O": 39.37, "Si": 27.22}, "method": "One cell of this glass, which learned potentials quenched from the melt and DFT then relaxed. One cell's values scatter about the glass's. Springs kept the hot anions from pairing. So fast a quench leaves more disorder than a real glass has, and the composition may really crystallise or unmix. VASP then calculated the cells in r²SCAN+rVV10 at one k-point, without spin. A cell counts as relaxed if no force is over 0.15 eV/Å. A learned potential proposes how the ions follow a strain or a field, and directions in which it slides are pinned. That can leave one cell's modulus a fifth too high. The moduli are Voigt's averages, an upper bound. Neighbours are counted within 1.32 times the cation's usual distance to its three nearest anions, and their means are over the cations. The mean bond length averages each kind of bond's median. The formation energy is from the elements' crystals and molecules, whose runs had their own cutoff and k-meshes, with no correction. The electrons' responses are plain r²SCAN's. The spectrum is of independent electrons on a finer mesh, with the empty bands raised by HSE06's shift. Tauc's line is fitted where α is 30,000 to 200,000 per cm, and no gap is given where it ends well below the cells' lowest transitions. The index is at 633 nm, from ε∞ in a finite field, with that spectrum's dispersion.", "check_against_measurements": {"summary": "Against measurements on dense films and bulk glasses of oxides and oxynitrides, this method's mean error, and its root-mean-square error in a change, were: density 1% low and 5% (45 cases); Young's modulus 18% low and 21% (29 cases); index 1% high and 3% (34 cases); dielectric constant κ 3% low and 37% (76 cases); Tauc gap 13% low and 23% (31 cases, and 1 with no value). Over amorphous materials of all sorts, they were 1% high and 2% for 50 bond lengths, and 1% high and 13% for 53 coordination numbers. No formation energy or thermal conductivity was compared.", "properties": {"density": {"bar": "met", "least_change_taken_as_resolved": "12%"}, "Young's modulus": {"bar": "missed, with an error in a change of 21% (23% among films), against a bar of 11% and 64% for predicting no change", "least_change_taken_as_resolved": "26%"}, "refractive index": {"bar": "missed, with an error in a change of 4.1% among films, against a bar of 3.5% and 19% for predicting no change", "least_change_taken_as_resolved": "7%"}, "dielectric constant κ": {"bar": "missed, with an error in a change of 37% (45% among films), against a bar of 15% and 90% for predicting no change", "least_change_taken_as_resolved": "45%"}, "Tauc gap": {"bar": "missed, with an error in a change of 23%, against a bar of 9% and 39% for predicting no change", "least_change_taken_as_resolved": "26%"}, "mean bond length": {"bar": "missed, with an error in a change of 2.7% among films, against a bar of 2% and 22% for predicting no change", "least_change_taken_as_resolved": "4%"}, "mean coordination number": {"bar": "missed, with an error in a change of 13% (15% among films), against a bar of 10% and 69% for predicting no change", "least_change_taken_as_resolved": "17%"}}}, "atoms_in_the_cell": {"Ca": 14, "N": 20, "O": 40, "Si": 28}, "density_g_per_cm3": 2.922, "youngs_modulus_gpa": 121.147, "mean_coordination": 4.905, "mean_bond_length_angstrom": 2.043, "formation_energy_ev_per_atom": -2.5, "bulk_modulus_gpa": 85.589, "shear_modulus_gpa": 47.919, "failures": [], "structure_from_the_learned_potential": {"cubic_cell_side_angstrom": 10.906, "positions_angstrom": {"Ca": [[1.199, 10.867, 6.21], [10.704, 2.291, 8.338], [0.151, 4.392, 2.317], [8.824, 2.238, 0.313], [4.412, 4.413, 2.934], [4.884, 0.085, 6.116], [7.964, 9.524, 3.008], [4.513, 3.481, 6.814], [9.142, 6.22, 4.752], [3.258, 5.945, 9.201], [6.483, 0.068, 0.087], [8.32, 0.707, 6.685], [2.035, 8.821, 3.237], [6.918, 8.631, 8.796]], "N": [[2.072, 3.922, 4.548], [5.943, 9.289, 1.919], [7.151, 5.121, 3.43], [10.761, 10.849, 10.529], [6.385, 2.306, 1.862], [1.755, 1.231, 1.34], [2.682, 10.348, 10.22], [7.172, 7.758, 4.395], [0.139, 10.203, 2.427], [0.409, 6.125, 5.988], [5.59, 3.121, 4.536], [4.011, 2.76, 0.464], [6.607, 2.248, 10.09], [0.535, 5.988, 8.883], [1.908, 4.524, 10.885], [3.371, 8.175, 1.23], [8.019, 6.429, 1.112], [10.195, 4.085, 4.537], [6.306, 4.682, 0.625], [7.985, 2.453, 4.303]], "O": [[8.935, 3.931, 1.715], [3.55, 3.734, 8.869], [3.481, 2.332, 3.086], [8.292, 10.306, 9.361], [3.987, 5.832, 7.118], [10.328, 3.699, 10.054], [0.712, 8.855, 5.187], [5.74, 7.376, 10.834], [4.986, 6.044, 4.726], [7.455, 4.871, 5.968], [5.065, 8.166, 6.215], [3.941, 9.896, 3.958], [7.143, 9.637, 6.457], [1.58, 1.019, 4.058], [1.307, 7.997, 10.362], [5.285, 6.733, 2.416], [6.598, 4.205, 8.146], [8.619, 0.013, 1.287], [10.635, 5.996, 0.507], [10.439, 2.013, 2.849], [4.343, 0.343, 1.664], [10.451, 0.04, 7.84], [2.738, 7.343, 5.293], [1.789, 1.923, 9.717], [9.612, 8.548, 0.877], [0.512, 3.934, 7.006], [3.222, 1.737, 5.835], [9.175, 5.369, 7.62], [7.387, 6.249, 9.262], [6.142, 1.75, 7.31], [10.109, 8.54, 8.925], [5.316, 10.213, 9.13], [8.525, 2.297, 8.244], [1.408, 8.062, 7.593], [3.183, 10.353, 7.452], [6.154, 0.359, 3.76], [10.174, 1.422, 5.497], [7.24, 7.067, 7.045], [10.13, 6.774, 2.845], [3.614, 8.289, 9.314]], "Si": [[0.574, 7.697, 8.956], [7.082, 3.905, 4.733], [5.011, 10.342, 2.865], [6.458, 2.006, 3.493], [2.588, 2.308, 4.486], [3.754, 9.94, 8.875], [9.62, 6.976, 1.336], [7.649, 4.852, 1.8], [5.802, 2.999, 0.44], [2.745, 8.69, 10.703], [6.702, 8.186, 5.944], [9.707, 2.464, 4.343], [3.404, 1.655, 1.609], [0.385, 4.958, 10.32], [7.531, 5.485, 7.644], [6.942, 2.578, 8.48], [0.696, 0.846, 2.678], [1.276, 7.618, 6.012], [5.043, 7.979, 1.353], [2.793, 3.252, 10.194], [0.708, 4.425, 5.365], [10.038, 10.136, 1.081], [1.502, 0.579, 10.644], [6.231, 6.549, 3.735], [4.162, 6.828, 5.913], [9.877, 10.181, 9.137], [6.858, 6.147, 10.785], [10.76, 5.384, 7.467]]}}, "structure_relaxed_by_dft": {"cubic_cell_side_angstrom": 10.882, "positions_angstrom": {"Ca": [[1.215, 10.852, 6.199], [10.683, 2.281, 8.281], [0.142, 4.394, 2.297], [8.811, 2.234, 0.247], [4.388, 4.388, 2.961], [4.883, 0.103, 6.105], [7.946, 9.573, 3.053], [4.496, 3.481, 6.82], [9.124, 6.211, 4.752], [3.268, 5.935, 9.197], [6.457, 0.049, 0.075], [8.312, 0.708, 6.674], [2.017, 8.815, 3.233], [6.914, 8.61, 8.769]], "N": [[2.091, 3.932, 4.506], [5.947, 9.249, 1.926], [7.133, 5.093, 3.423], [10.734, 10.814, 10.51], [6.346, 2.317, 1.875], [1.746, 1.215, 1.345], [2.682, 10.331, 10.19], [7.167, 7.742, 4.365], [0.103, 10.186, 2.448], [0.426, 6.121, 5.97], [5.57, 3.097, 4.553], [3.987, 2.738, 0.464], [6.573, 2.22, 10.074], [0.562, 5.977, 8.861], [1.883, 4.502, 0.009], [3.362, 8.154, 1.23], [7.992, 6.401, 1.109], [10.178, 4.096, 4.525], [6.283, 4.663, 0.602], [7.968, 2.442, 4.3]], "O": [[8.912, 3.903, 1.686], [3.536, 3.733, 8.863], [3.498, 2.296, 3.093], [8.265, 10.297, 9.343], [3.98, 5.827, 7.117], [10.3, 3.699, 9.989], [0.704, 8.852, 5.17], [5.719, 7.361, 10.796], [4.983, 6.029, 4.723], [7.437, 4.862, 5.961], [5.076, 8.153, 6.214], [3.92, 9.876, 3.955], [7.159, 9.631, 6.413], [1.58, 1.015, 4.057], [1.29, 7.999, 10.351], [5.264, 6.695, 2.402], [6.588, 4.191, 8.138], [8.581, 0.029, 1.286], [10.597, 5.995, 0.486], [10.42, 2.022, 2.857], [4.34, 0.321, 1.65], [10.433, 0.032, 7.82], [2.74, 7.339, 5.283], [1.767, 1.921, 9.691], [9.567, 8.534, 0.885], [0.552, 3.923, 6.978], [3.203, 1.75, 5.844], [9.175, 5.334, 7.599], [7.373, 6.239, 9.228], [6.129, 1.745, 7.293], [10.064, 8.509, 8.907], [5.314, 10.18, 9.088], [8.508, 2.278, 8.254], [1.396, 8.073, 7.578], [3.178, 10.332, 7.416], [6.142, 0.344, 3.749], [10.17, 1.458, 5.515], [7.274, 7.062, 7.015], [10.113, 6.729, 2.837], [3.602, 8.268, 9.287]], "Si": [[0.57, 7.684, 8.94], [7.059, 3.891, 4.732], [4.999, 10.3, 2.857], [6.438, 1.996, 3.497], [2.586, 2.305, 4.478], [3.745, 9.918, 8.843], [9.584, 6.961, 1.333], [7.62, 4.818, 1.787], [5.772, 2.986, 0.441], [2.737, 8.676, 10.68], [6.712, 8.173, 5.918], [9.689, 2.48, 4.343], [3.397, 1.632, 1.609], [0.378, 4.951, 10.29], [7.53, 5.47, 7.625], [6.921, 2.566, 8.472], [0.686, 0.845, 2.682], [1.275, 7.617, 6.001], [5.034, 7.951, 1.349], [2.773, 3.239, 10.183], [0.724, 4.428, 5.337], [10.0, 10.12, 1.089], [1.491, 0.574, 10.621], [6.222, 6.527, 3.715], [4.162, 6.822, 5.906], [9.852, 10.154, 9.118], [6.836, 6.129, 10.754], [10.76, 5.37, 7.447]]}}, "run_times": ["melt and quench on the learned potential PET-MAD-S 1.6 (with VASP's single points, to correct its pressure), 6 runs (102 to 104 atoms): 4,792 to 6,702 s each on 4 vCPUs (AMD EPYC).", "r²SCAN+rVV10 relaxation in VASP, 6 runs (102 to 104 atoms): 290 to 1,053 s each on 16 vCPUs (AMD EPYC, Intel Xeon).", "r²SCAN response to a field in VASP, 4 runs (102 to 104 atoms): 828 to 3,138 s each on 16 vCPUs (AMD EPYC, Intel Xeon).", "r²SCAN+rVV10 force constants in VASP, 4 runs (102 to 104 atoms): 579 to 954 s each on 16 vCPUs (AMD EPYC, Intel Xeon).", "r²SCAN+rVV10 elastic constants in VASP, 6 runs (102 to 104 atoms): 653 to 1,646 s each on 16 vCPUs (AMD EPYC, Intel Xeon).", "HSE06 levels in VASP, 4 runs (102 to 104 atoms): 160 to 244 s each on 16 vCPUs (AMD EPYC, Intel Xeon).", "r²SCAN optical spectrum in VASP, 4 runs (102 to 104 atoms): 459 to 944 s each on 16 vCPUs (AMD EPYC, Intel Xeon)."]}